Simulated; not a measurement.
{"formula": "TaFeGa", "space_group": "P-62m", "property": "magnetic ground state among collinear orders", "method": {"name": "r²SCAN", "program": "dft", "known_error": "On metals of V to Ni other than oxides and halides in our tests, it told rightly whether a magnet has a net moment or is an antiferromagnet in 82 of 96, made strong magnets' net moments 14% too large on average, and gave moments to 13 of 22 that have no magnetic order. Its competing phases and elements may have used any of our builds. Put on one zero, their energies agreed within 0.13 meV per atom in nine of ten, but about one magnetic run in fifty ended in another state."}, "notes": ["The moments are spins alone, and a site's is that within a sphere whose radius is about 0.4 of its atom's shortest bond.", "A label such as Fe1 counts that element's sites, in the structure's order.", "The values with spin–orbit coupling rest on a further run, with no atom moved and the spins started along c. All the others leave it out.", "r²SCAN puts the magnetic metals Cr, Fe and Co too low in energy beside many of their compounds, so one that has been made can seem unstable, most of all where that element is among its competing phases.", "Plain r²SCAN's moments in the antiferromagnetic metals that we tested were about right where the measured ones are large, but 1 to 2 μB too high where those are about 2 μB or less. Plain r²SCAN also gives moments, small or large, to many metals that have no magnetic order."], "caution": "Some of these results are doubtful; see the notes after them.", "structure": {"cell": {"a": 6.994, "c": 3.02}, "sites": [["Ta", "3f", 0.3799, 0, 0], ["Fe", "1a", 0, 0, 0], ["Fe", "2d", "1/3", "2/3", 0.5], ["Ga", "3g", 0.7165, 0, 0.5]], "relaxed_in": "r²SCAN", "starting_structure": "a calculated one from the Alexandria database"}, "values": {"magnetic_order": "antiferromagnetic", "kind_of_order_is_decided_in_this_method": true, "net_moment_μB_per_formula_unit": 0.0, "site_moments_μB": {"Ta": [0.1, -0.1], "Fe1": [1.91, -1.91], "Fe2": [1.54, -1.54]}, "with_spin_orbit": {"sizes_of_spin_moments_μB": {"Fe": {"from": 1.53, "to": 1.89}}}, "without_it_on_the_same_k_points": {"sizes_of_spin_moments_μB": {"Fe": {"from": 1.54, "to": 1.9}}}, "list_of_orders": [{"order": "spins opposed in none of the Fe1–Fe1 pairs at 3.13 Å, all of the Fe2–Fe2 pairs at 3.96 Å and half of the Fe1–Fe2 pairs at 4.26 Å", "energy_meV_per_magnetic_atom": -25}, {"order": "spins opposed in none of the Fe1–Fe1 pairs at 3.13 Å, 2/3 of the Fe2–Fe2 pairs at 3.96 Å and 2/3 of the Fe1–Fe2 pairs at 4.26 Å", "energy_meV_per_magnetic_atom": -24}, {"order": "spins opposed in none of the Fe1–Fe1 pairs at 3.13 Å, none of the Fe2–Fe2 pairs at 3.96 Å and all of the Fe1–Fe2 pairs at 4.26 Å", "energy_meV_per_magnetic_atom": 0}, {"order": "the ground state's order (spins opposed in all of the Fe1–Fe1 pairs at 3.13 Å, none of the Fe2–Fe2 pairs at 3.96 Å and half of the Fe1–Fe2 pairs at 4.26 Å)", "energy_meV_per_magnetic_atom": 1.6}]}, "ground_state": {"method": "r²SCAN", "program": "dft", "energy_above_hull_meV_per_atom": 121}, "notes_on_the_results": {"notes": ["By their coarse meshes of k-points, the list's energies can be several meV off.", "Spins are opposed in all of the Fe1–Fe1 pairs at 3.02 Å and in all of the Fe2–Fe2 pairs at 3.02 Å. The spins form (001) layers 1.5 Å apart, two up and two down.", "This is the lowest state found from 15 collinear starts. The list's distances and energies, per Fe, are from rougher runs with fewer k-points, on the structure relaxed from parallel spins. With the two compared states relaxed and with the full k-points, this state lies 32 meV per Fe below the state that parallel spins led to. The order that is lowest in the list ends 4.4 meV per Fe above this one. Some spins of a parallel start turned over by themselves, so there is no relaxed parallel state to compare with. The list leaves out further states, from +2.1 up.", "By our own fit to the orders' energies, the couplings compete. So a non-collinear order, which this search leaves out, may be lower.", "In its magnetic order, a distortion shifts atoms by up to 0.05 Å, which is averaged out in the structure that is given."]}}